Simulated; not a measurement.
{"formula": "Rb2MnSe2", "space_group": "Ibam", "property": "Bader charges", "method": {"name": "r²SCAN+rVV10, with Bader's analysis of the density", "program": "our DFT code", "known_error": "In our tests on over 100 crystals, our DFT code's and VASP's mean charges of an element differed by 0.01 e in the median, and by about 0.3 e at most, in perchlorates, where our DFT code's match a calculation with all the electrons."}, "notes": ["A Bader charge is not an oxidation state: in a salt it's usually smaller, and in an alloy it also counts how the atoms share the space.", "Our own script averages the atoms' charges, and gives any maximum of the density on a bond between two like atoms of a non-metal or metalloid to those atoms.", "The remaining notes are on the crystal's structure and ground state.", "Without a U, the gap in r²SCAN+rVV10 of a compound with moments on an open d shell can be several times too narrow.", "r²SCAN+rVV10 can choose the wrong magnetic order, or give one to a crystal that really has none."], "structure": {"cell": {"a": 7.274, "b": 13.673, "c": 6.466}, "sites": [["Rb", "8j", 0.1624, 0.3532, 0], ["Mn", "4a", 0, 0, 0.25], ["Se", "8j", 0.1888, 0.1023, 0]], "relaxed_in": "r²SCAN+rVV10", "starting_structure": "a measured one from the Crystallography Open Database"}, "values": {"mean_charges_e": {"Rb": 0.79, "Mn": 1.03, "Se": -1.3}, "mean_basin_volumes_Å3": {"Rb": 30.0, "Mn": 14.1, "Se": 43.3}}, "ground_state": {"method": "r²SCAN+rVV10", "program": "our DFT code", "energy_above_hull_meV_per_atom": 0, "magnetic_order": "antiferromagnetic"}, "run_times": {"this_property": ["Our DFT code, r²SCAN+rVV10 single point with Bader charges (10 atoms, 135 k-points, spin-polarised): 33 s on 16 vCPUs (AMD EPYC)."]}}